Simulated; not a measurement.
{"property": "core-level binding energies and their shifts (XPS)", "surface": "Si(100)-(2×1), with one Br on each dimer atom", "species": "InMe3 (trimethylindium), after a reaction on the surface. It is split into C2H6BrIn (with Br from the slab, with no bond to the surface) and CH3 (bonded to the surface's Si). Within the adsorbate 1 In–C bond opened. Within the slab 1 Br–Si bond opened.", "structure_from": "r²SCAN+rVV10 in our DFT code relaxed it, after a search with a learned potential. That search was for the whole adsorbate and met this product on the way, so other products may lie lower, and the barrier to it wasn't calculated. In that functional it lies at -1.69 eV from the clean slab and the free adsorbate.", "series": ["Core levels of the products of the adsorption of the compounds MMe3 on Si(100)-(2×1), with one Br on each dimer atom, changing the central atom M", "Core levels of the products of the adsorption of InMe3 on Si(100), changing how the surface is ended"], "slab": "The slab was cut from the bulk crystal, with 7 atomic layers and an H-capped back. The lowest 2 layers and their H are held. Here its cell has 56 Si, 25 H, 8 Br, In and 3 C in all, on 1.18 nm², which makes 0.85 of the added species per nm².", "definition": "A binding energy is the energy that takes one electron out of that atom's core shell, with the other electrons relaxed and the nuclei held, as in the main line of an X-ray photoelectron spectrum (XPS). It counts from the clean face's vacuum level, with the substrate's own lines held where they are on the clean face, as spectra are aligned in practice. A measured spectrum counts from the sample's Fermi level, and so lies several eV lower, so it's the distances between the lines here, the substrate's included, that compare with one. A shift is this line less the other, so that a positive one is a higher binding energy. Its initial-state part is the change in the depth of the shell's Kohn–Sham level without a hole, and its final-state part is the rest, which is negative where the hole is better screened. Satellites, multiplets and vibrations are left out.", "method": "Plane-wave PAW DFT in VASP 6.6.1, in r²SCAN, HSE06 and PBEsol, all on that one structure, with a cutoff of 450 eV, real-space projectors, Gaussian smearing of 0.05 eV, a shifted 2×2 mesh, and the Coulomb kernel cut off across the vacuum. The PAW files are Si_GW, H, Br_GW, In_d and C. Each energy is the difference of two self-consistent total energies, with and without the hole (ΔSCF). The hole is spherical and has no spin, and the rest of the core is frozen. The runs have no spin. The electron leaves the slab. Our own classical correction turns the thin slab, with a hole in every cell, into a thick solid with one hole. It treats the hole as a charge in a layered dielectric (after Komsa and Pasquarello, Phys. Rev. Lett. 110, 095505, 2013), whose permittivity is the slab's own answer to a field in r²SCAN. With a hole the bands' fillings are held, with few or no empty bands, so VASP's warnings of too few bands and of their order are expected. The energy is minimised until a step gains under 3 meV, or for at most 16 steps (twice, if those still gain over 30), in PBEsol from the ground state's orbitals, and then in each other functional from the last one's. That aims at the state which grows out of the ground state, though where the hole pulls an empty level down, electrons can drift into it. HSE06 took one point of that mesh, plus r²SCAN's change from there to the whole mesh. Charges are Bader's, from critic2, and count the hole's own. They're only a rough guide to a shift, since a hole makes its atom's basin swell, and the border between two atoms of one element moves easily. So a species' gain of Bader electrons overstates what the hole draws from the slab, most of all where its atom is bonded to the surface. A bond here is a distance within about 0.4 Å of the sum of two covalent radii.", "scale": "The calculation gives only differences, so each functional is made to match one measured line of each element, which no shift depends on: In 3d5/2 at 443.9 eV from the Fermi level in indium (as given by the X-Ray Data Booklet), with HSE06 made to match r²SCAN on InMe3 gas instead; C 1s at 290.84 eV in CH4 gas (as given by Wang and Chong, 2025); Si 2p3/2 at 107.1 eV in SiH4 gas (our estimate from the 107.3 eV that Ozaki et al., 2016 give for Si 2p, which we take for the doublet's centre); Br 3d5/2 at 77.36 eV in HBr gas (as given by Beach, 1985). ", "known_errors": "Our lab check was on bare and ended faces of Si, Ge, diamond and SiC, small organic molecules on Si and Ge, and bare III–V faces. r²SCAN missed 31 measured shifts between two lines of one element in one sample by 0.12 eV on average, or 25% of their mean size (HSE06 by 0.12 eV and PBEsol by 0.14 eV), and by 0.6 at most, and had the right sign in 24 of the 25 of 0.2 eV or more. It missed 6 distances between lines of unlike elements by 0.17 eV on average, or 0.06% (HSE06 by 0.16 eV and PBEsol by 0.24 eV), and by 0.3 at most. In a change of those from one species or surface to another it missed by 0.23 eV, or 25% of the changes' mean size. That met our own marks. It had no case like this one, with such a species on this sort of substrate, so these values' errors may be larger. The scale of In is set in a metallic crystal, and carries over to other materials less well. On such scales r²SCAN's binding energies of gases were off from measurements by -0.1 to +0.1 eV for Sn, -1.2 to -0.3 eV for Ti, -1.1 to -0.3 eV for Cr, +0.3 to +0.4 eV for Fe and +0.2 to +0.9 eV for Co (at most 0.3%), and no other element was tested. A distance between such a line and another element's has that error too, and shifts between like compounds should be surer. On the molecules by which we chose the PAW files, r²SCAN's shifts differed on average from those of all-electron PySCF, whose whole core relaxes, by 0.04 eV for In (2%; 3 molecules; 0.08 eV in the final-state part alone), 0.05 eV for C (1%; 10 molecules; 0.03 eV in the final-state part alone), 0.18 eV for Si (7%; 6 molecules; 0.11 eV in the final-state part alone) and 0.08 eV for Br (3%; 4 molecules; 0.01 eV in the final-state part alone). In tests on a few insulators and semiconductors, a line moved by 0.03 eV on average and 0.16 at most with the holes twice as far apart, at the same coverage (21 holes, in PBEsol); by 0.03 eV on average and 0.10 at most with a thicker slab (9 holes, in PBEsol); by 0.01 eV on average and 0.08 at most with a finer k-mesh (15 holes, in PBEsol); by 0.03 eV on average and 0.13 at most with a cutoff of 600 eV and exact projectors (9 holes, in r²SCAN). No shift of a surface species from a free molecule was checked against measurements, and such a one also has the error of the face's vacuum level. The lines are for this coverage, and include the field of the species in the other cells. In three PBEsol tests outside metals, a quarter of the coverage moved a line by 0.14 to 0.37 eV, or 14 to 27% of the species' change to the vacuum level. A line also depends on its structure: bonds 0.02 Å shorter moved one molecule's Hf 4f by 0.22 eV.", "substrate": {"about": "Its own lines are of a hole on one atom near the clean slab's middle, which is only 6 Å under its outermost atoms, moved by their initial-state shifts to the mean of that element's atoms there.", "binding_energy_eV": {"Si 2p3/2": {"r²SCAN": 104.68, "HSE06": 104.81, "PBEsol": 104.76}}, "standard_deviation_of_those_atoms'_levels_in_r²SCAN_eV": {"Si": 0.15}, "electronic_permittivity_in_the_slab's_middle_in_r²SCAN": 11.4, "change_of_the_vacuum_level_from_the_clean_face's_in_r²SCAN_eV": 0.11}, "lines": [{"line": "In 3d5/2", "atom": "In1", "which_is": "In in C2H6In, bonded to 2 C, and to Br of the surface", "atoms_like_it_with_itself": 1, "bond_lengths_ang": {"C": [2.14, 2.15], "surface Br": [2.54]}, "height_over_the_clean_face's_outermost_heavy_atom_ang": 2.9, "binding_energy_eV": {"r²SCAN": 449.89, "HSE06": 449.91, "PBEsol": 449.79}, "shifts": [{"from": "free InMe3's In bonded to 3 C", "eV": {"r²SCAN": -0.6, "HSE06": -0.59, "PBEsol": -0.72}, "initial-state_part_in_r²SCAN_eV": 0.76, "final-state_part_in_r²SCAN_eV": -1.36}], "in_r²SCAN": {"bader_charge_without_and_with_the_hole_e": [1.24, 1.58], "species'_gain_of_bader_electrons_with_the_hole": 0.33, "correction_for_the_hole's_images_already_included_eV": 3.44}}, {"line": "C 1s", "atom": "C2", "which_is": "C in CH3, bonded to 3 H, and to Si of the surface", "atoms_like_it_with_itself": 1, "bond_lengths_ang": {"H": [1.09, 1.09, 1.09], "surface Si": [1.87]}, "height_over_the_clean_face's_outermost_heavy_atom_ang": -0.2, "binding_energy_eV": {"r²SCAN": 288.53, "HSE06": 288.57, "PBEsol": 288.52}, "shifts": [{"from": "free InMe3's C bonded to 3 H and In", "eV": {"r²SCAN": -0.82, "HSE06": -0.81, "PBEsol": -0.96}, "initial-state_part_in_r²SCAN_eV": 0.83, "final-state_part_in_r²SCAN_eV": -1.65}], "in_r²SCAN": {"bader_charge_without_and_with_the_hole_e": [-0.73, -1.46], "species'_gain_of_bader_electrons_with_the_hole": 0.31, "correction_for_the_hole's_images_already_included_eV": 2.84}}, {"line": "C 1s", "atom": "C3", "which_is": "C in C2H6In, bonded to 3 H and In", "atoms_like_it_with_itself": 2, "bond_lengths_ang": {"H": [1.09, 1.09, 1.09], "In": [2.14]}, "height_over_the_clean_face's_outermost_heavy_atom_ang": 2.9, "binding_energy_eV": {"r²SCAN": 288.54, "HSE06": 288.59, "PBEsol": 288.61}, "shifts": [{"from": "free InMe3's C bonded to 3 H and In", "eV": {"r²SCAN": -0.81, "HSE06": -0.8, "PBEsol": -0.86}, "initial-state_part_in_r²SCAN_eV": 0.5, "final-state_part_in_r²SCAN_eV": -1.31}], "in_r²SCAN": {"bader_charge_without_and_with_the_hole_e": [-0.39, -1.2], "species'_gain_of_bader_electrons_with_the_hole": 0.19, "range_of_the_like_atoms'_initial-state_shifts_from_this_one_eV": [0.0, 0.05], "correction_for_the_hole's_images_already_included_eV": 3.46}}, {"line": "Si 2p3/2", "atom": "Si4", "which_is": "surface Si bonded to 3 Si, and to C of the species", "atoms_like_it_with_itself": 1, "bond_lengths_ang": {"Si": [2.36, 2.36, 2.41], "species C": [1.87]}, "height_over_the_clean_face's_outermost_heavy_atom_ang": -2.0, "binding_energy_eV": {"r²SCAN": 104.75, "HSE06": 104.87, "PBEsol": 104.79}, "shifts": [{"from": "the substrate's own line", "eV": {"r²SCAN": 0.06, "HSE06": 0.06, "PBEsol": 0.04}, "initial-state_part_in_r²SCAN_eV": -0.17, "final-state_part_in_r²SCAN_eV": 0.23}], "in_r²SCAN": {"bader_charge_without_and_with_the_hole_e": [0.93, -0.63], "correction_for_the_hole's_images_already_included_eV": 2.68}}, {"line": "Br 3d5/2", "atom": "Br5", "which_is": "surface Br bonded to In of the species", "atoms_like_it_with_itself": 1, "bond_lengths_ang": {"species In": [2.54]}, "height_over_the_clean_face's_outermost_heavy_atom_ang": 3.0, "binding_energy_eV": {"r²SCAN": 73.37, "HSE06": 73.37, "PBEsol": 73.41}, "in_r²SCAN": {"bader_charge_without_and_with_the_hole_e": [-0.62, 0.1], "correction_for_the_hole's_images_already_included_eV": 3.48}}], "agreement_of_the_functionals": {"shifts_whose_sign_they_agree_on": 3, "shifts_whose_sign_they_disagree_on": 0, "other_shifts_within_0.1_eV_of_zero_in_one_or_more": 1, "their_mean_span": "0.09 eV, or 16% of the shifts' mean size"}, "clean_face's_top_atoms'_binding_energies_in_r²SCAN_eV": ["Br bonded to Si, 0.0 Å deep: 74.41", "Si bonded to Br and 3 Si, 2.1 Å deep: 105.45", "Si bonded to 4 Si, 3.3 Å deep: 104.61"], "structure": {"about": "In Å, with z along the outward normal. The atoms with lines are numbered, and the rest of the species and the slab's nearest atoms follow.", "cell_ang": [[10.872, 0.0, 0.0], [0.0, 10.872, 0.0], [0.0, 0.0, 26.0]], "atoms": ["In1 0.00 0.00 0.00", "C2 -4.58 -0.60 -3.12", "C3 0.47 2.09 0.00", "Si4 -4.18 -0.99 -4.90", "Br5 -2.51 -0.36 0.10", "H -3.69 -0.27 -2.59", "H -5.34 0.19 -3.05", "H -4.96 -1.49 -2.62", "C 0.96 -1.91 0.22", "H 2.02 -1.85 0.00", "H 0.48 -2.61 -0.47", "H 0.81 -2.27 1.24", "H 0.86 2.37 -0.97", "H -0.44 2.66 0.21", "H 1.22 2.31 0.76", "Si -3.26 0.77 -6.19", "Si -5.93 -1.91 -6.18", "Si -2.47 -2.69 -4.99", "Br -7.37 2.20 -2.90", "Br 3.52 -3.23 -2.87", "Br -1.95 2.14 -2.87", "Br 0.87 -0.60 -2.98", "Br 0.75 -5.93 -2.89", "Br -1.95 -3.18 -2.88", "Si -4.67 -3.21 -7.68", "Si -1.96 -0.49 -7.69"]}, "run_times": ["the ground state of a slab in VASP, in PBEsol and then r²SCAN, with its answer to a field (93 atoms): 663 s on 16 vCPUs (AMD EPYC).", "the ground state of a slab in VASP, in PBEsol and then r²SCAN and then HSE06 (93 atoms): 514 s on 16 vCPUs (Intel Xeon).", "a core hole of a slab in VASP, in PBEsol and then r²SCAN, 5 runs (93 atoms): 240 to 315 s each on 16 vCPUs (AMD EPYC, Intel Xeon).", "a core hole of a slab in VASP, in PBEsol and then r²SCAN and then HSE06, 5 runs (93 atoms): 439 to 630 s each on 16 vCPUs (AMD EPYC)."]}